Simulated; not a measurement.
{"formula": "ZrCoGe", "space_group": "P4/nmm", "property": "relaxed structure and formation energy", "method": {"name": "r²SCAN", "program": "dft", "known_error": "On magnetic metals in our tests, it missed measured formation enthalpies by 0.08 eV per atom and volumes by 2% on average. Its competing phases and elements may have used any of our builds. Put on one zero, their energies agreed within 0.13 meV per atom in nine of ten, but about one magnetic run in fifty ended in another state."}, "notes": ["A learned potential took the relaxation's first steps, and DFT finished it. No distortion of lower symmetry was looked for, except any that an order of spins or orbitals brings, so the crystal may be unstable against one.", "The hull is built from a list of measured and predicted phases of these elements, in the same method. Most of those were relaxed by a learned potential and then loosely by DFT, which in a few left the potential's cell as it was.", "In our tests the cohesive energies of 22 transition metals missed by 0.4 eV per atom on average, and a compound carries its elements' errors in proportion.", "The states at the Fermi level are averaged over about 0.1 eV.", "The formation energy is relative to ω-Zr (lower in r²SCAN than its usual form), ferromagnetic fcc Co (lower in r²SCAN than its usual form) and diamond Ge.", "r²SCAN puts the magnetic metals Cr, Fe and Co too low in energy beside many of their compounds, so one that has been made can seem unstable, most of all where that element is among its competing phases. In our tests, the formation energies of CoSb, Co₂P, Zr₂Co, HfCo₂, FeGe, FeSi and Cr₃Si lay about 0.1 to 0.2 eV per atom above measured ones, but those of Pt's alloys with Cr or Fe (CrPt₃, FePt, FePt₃ and Fe₃Pt) lay about as far below.", "r²SCAN can give a metal moments that are too large, or that the real one lacks, and can choose the wrong order."], "values": {"formation_energy_eV_per_atom": -0.658, "energy_above_hull_meV_per_atom": 24, "cohesive_energy_eV_per_atom": 5.42, "band_gap_eV": 0.0, "states_at_fermi_level_per_eV_per_atom": 0.43, "unenhanced_sommerfeld_coefficient_mJ_per_K2_per_mol_of_atoms": 1.01, "density_g_per_cm3": 7.73, "volume_Å3_per_atom": 15.94, "magnetic_order": "ferromagnetic", "kind_of_order_is_decided_in_this_method": true, "net_moment_μB_per_formula_unit": 0.88, "dimensions_of_bonding": 3, "is_polar": false, "nearest_neighbours_Å": {"Co–Ge": 2.43, "Zr–Co": 2.74}, "neighbours": {"Zr": "4 Co at 2.74 Å, 5 Ge (4 at 2.80 and 1 at 2.91 Å) and 4 Zr at 3.67 Å [1 more Ge at 3.37 Å]", "Co": "4 Ge at 2.43 Å, 4 Zr at 2.74 Å and 4 Co at 2.76 Å [distorted cuboctahedron]", "Ge": "4 Co at 2.43 Å and 5 Zr (4 at 2.80 and 1 at 2.91 Å)"}, "shortest_distances_of_other_pairs_Å": {"Ge–Ge": 3.9}, "lowest_mixture_of_other_formulas": [{"formula": "Zr2CoGe2", "space_group": "C2/m", "share_of_atoms": 0.833, "formation_energy_eV_per_atom": -0.755, "structure_is_by_analogy": true}, {"formula": "Co", "share_of_atoms": 0.167}], "energy_above_that_mixture_meV_per_atom": -29}, "structure": {"origin_choice": 2, "cell": {"a": 3.903, "c": 6.28}, "sites": [["Zr", "2c", 0.25, 0.25, 0.3071], ["Co", "2a", 0.75, 0.25, 0], ["Ge", "2c", 0.25, 0.25, 0.7704]], "relaxed_in": "r²SCAN", "before_relaxation": {"source": "a calculated one from the Alexandria database", "space_group": "P4/nmm", "origin_choice": 2, "cell": {"a": 3.839, "c": 6.474}, "sites": [["Zr", "2c", 0.25, 0.25, 0.3222], ["Co", "2a", 0.75, 0.25, 0], ["Ge", "2c", 0.25, 0.25, 0.7697]]}}, "notes_on_the_results": {"notes": ["The crystal lies 24 meV per atom above another structure of this formula, one from the Materials Project in space group Pnma. That structure has a formation energy of −0.682 eV per atom and 15.6 Å³ per atom, and is listed with 12 atoms in its primitive cell. On its own mesh of k-points, that structure's gap is zero in r²SCAN. The Materials Project or the COD lists a sample in that space group."]}, "run_times": {"relaxation_and_ground_state": ["The learned potential PET-OMat, first guess at the structure, which DFT may not use (6 atoms): 9 s on 4 vCPUs (AMD EPYC).", "r²SCAN single point, 11 runs: from 5 s (6 atoms, 490 k-points, light settings) to 25 s (6 atoms, 968 k-points, spin-polarised) on 4 vCPUs (AMD EPYC), summing to 2.3 min.", "r²SCAN single point, 7 runs (spin-polarised): from 9 s (12 atoms, 250 k-points, light settings) to 20 s (24 atoms, 128 k-points, light settings) on 16 vCPUs (AMD EPYC), summing to 97 s.", "r²SCAN relaxation, 4 runs (spin-polarised): from 11 s (6 atoms, 384 k-points, 7 steps) to 18 s (12 atoms, 192 k-points, 6 steps) on 16 vCPUs (AMD EPYC), summing to 58 s.", "r²SCAN relaxation (6 atoms, 384 k-points, 6 steps): 15 s on 4 vCPUs (AMD EPYC).", "r²SCAN single point with band energies (6 atoms, 1,024 k-points, bands at 209 k-points, spin-polarised): 15 s on 16 vCPUs (AMD EPYC).", "Together these used 56 vCPU-minutes."]}}